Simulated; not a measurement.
{"material": "amorphous Sr₀.₇Al₀.₃O₁.₁₅ on 4H-SiC", "family": "amorphous insulators on GaN and silicon carbide", "design": {"channel": "4H-SiC", "host": "Sr", "guest": "Al", "share": 0.3, "nitrogen": 0}, "what": "one periodic stack of amorphous Sr₀.₇Al₀.₃O₁.₁₅ and 4H-SiC(0001), with two interfaces", "formula": "Al14Sr33C120H24O66Si120", "method": "Quenched from the melt with the learned potential PET-MAD, and partly relaxed in r²SCAN with the channel's inner planes held. The barriers use this stack's line-up, HSE06 edges for the channel, and dielectric-dependent PBE0 edges for the vibrating glass. The channel is two mirrored halves, whose backs are capped with hydrogen and face each other across a gap.", "check_against_measurements": {"summary": "Barriers for holes were compared with 18 photoemission values from three groups, mostly of simple oxides on GaN. A change of insulator within one group's values was 0.63 eV off, against 1.03 eV for predicting no change, but among the metal oxides alone it was hardly better than predicting no change. Barriers for electrons failed the same check (1.6 eV off, no better than no change), and oxynitrides, the interface's own dipole and the other properties are unchecked.", "properties": {"barrier for holes": {"bar": "missed, with an error in a change of 0.63 eV, where 0.5 was allowed and predicting no change gives 1.03", "least_change_taken_as_resolved": "0.65 eV"}}, "failed": {"barrier for electrons": "an error in a change of 1.63 eV, against a bar of 0.50 and 1.60 for predicting no change"}}, "known_limit": "Against 12 measured cases on GaN and SiC, ten of this method's conduction edges were within about 0.8 eV, as often high as low. MgO's was about 3 eV too low, and that of an oxide of Al and Ti 1.5 eV too high. So a change in the barrier for electrons between insulators was no better than predicting none.", "caveats": ["By our own rule, a cell is partly crystallised if its cations' strongest Bragg peak is over half a perfect crystal's. Glassy ones have 0.15 to 0.4 of it, and some lie between.", "The hybrid's gaps of these glasses can miss those of real films by about 2 eV either way. Silica's is 9.9 eV against a measured 8.9 (Afanas'ev and Stesmans, 2000), and MgO's barriers on GaN are 2.3 eV for holes and 0.1 for electrons, against a measured 1.2 and 2.8 (Supardan and colleagues, 2019)."], "quench_ps": 13.8, "partly_crystallised": false, "strongest_bragg_peak_of_the_cations": 0.234, "barriers_ev": {"electrons": 0.542, "holes": 1.603}, "r2scan_gap_at_one_k_point_ev": 1.585, "largest_force_left_ev_angstrom": 0.059, "structure_from_learned_potential": {"lattice_angstrom": [[9.228, 5.328, 0.0], [-9.228, 5.328, 0.0], [0.0, 0.0, 48.708]], "sites_fractional": [["Si", 0.9973, 0.5037, 0.5652], ["Si", 0.1653, 0.8359, 0.5548], ["Si", 0.0032, 0.0061, 0.5633], ["Si", 0.1711, 0.3407, 0.5658], ["Si", 0.333, 0.6751, 0.5632], ["Si", 0.3289, 0.1703, 0.5604], ["Si", 0.5088, 0.5011, 0.5643], ["Si", 0.6642, 0.8341, 0.565], ["Si", 0.4995, 0.0033, 0.5625], ["Si", 0.6653, 0.3322, 0.5613], ["Si", 0.8361, 0.6711, 0.5643], ["Si", 0.8345, 0.1698, 0.5632], ["C", 0.1635, 0.667, 0.5494], ["C", 0.3334, 0.0029, 0.5487], ["C", 0.1655, 0.1735, 0.5495], ["C", 0.3382, 0.5062, 0.5518], ["C", 0.5006, 0.8379, 0.5502], ["C", 0.4994, 0.3335, 0.5487], ["C", 0.6699, 0.6709, 0.5507], ["C", 0.8327, 0.0004, 0.5507], ["C", 0.6663, 0.1665, 0.5491], ["C", 0.8327, 0.5022, 0.5505], ["C", 0.9995, 0.8371, 0.5492], ["C", 0.0034, 0.3395, 0.5514], ["Si", 0.1657, 0.6653, 0.5103], ["Si", 0.3341, 0.0009, 0.5098], ["Si", 0.166, 0.1689, 0.511], ["Si", 0.3344, 0.5009, 0.5122], ["Si", 0.501, 0.8342, 0.5113], ["Si", 0.5, 0.3342, 0.5106], ["Si", 0.667, 0.6674, 0.5118], ["Si", 0.8328, 0.9999, 0.5117], ["Si", 0.6669, 0.1663, 0.5108], ["Si", 0.833, 0.5001, 0.5115], ["Si", 0.9987, 0.8337, 0.5102], ["Si", 0.0008, 0.3346, 0.512], ["C", 0.1667, 0.5, 0.4981], ["C", 0.3333, 0.8333, 0.4981], ["C", 0.1667, 1.0, 0.4981], ["C", 0.3333, 0.3333, 0.4981], ["C", 0.5, 0.6667, 0.4981], ["C", 0.5, 0.1667, 0.4981], ["C", 0.6667, 0.5, 0.4981], ["C", 0.8333, 0.8333, 0.4981], ["C", 0.6667, 1.0, 0.4981], ["C", 0.8333, 0.3333, 0.4981], ["C", 0.0, 0.6667, 0.4981], ["C", 0.0, 0.1667, 0.4981], ["Si", 0.1667, 0.5, 0.4592], ["Si", 0.3333, 0.8333, 0.4592], ["Si", 0.1667, 1.0, 0.4592], ["Si", 0.3333, 0.3333, 0.4592], ["Si", 0.5, 0.6667, 0.4592], ["Si", 0.5, 0.1667, 0.4592], ["Si", 0.6667, 0.5, 0.4592], ["Si", 0.8333, 0.8333, 0.4592], ["Si", 0.6667, 1.0, 0.4592], ["Si", 0.8333, 0.3333, 0.4592], ["Si", 0.0, 0.6667, 0.4592], ["Si", 0.0, 0.1667, 0.4592], ["C", 0.1667, 0.6667, 0.4463], ["C", 0.3333, 0.0, 0.4463], ["C", 0.1667, 0.1667, 0.4463], ["C", 0.3333, 0.5, 0.4463], ["C", 0.5, 0.8333, 0.4463], ["C", 0.5, 0.3333, 0.4463], ["C", 0.6667, 0.6667, 0.4463], ["C", 0.8333, 0.0, 0.4463], ["C", 0.6667, 0.1667, 0.4463], ["C", 0.8333, 0.5, 0.4463], ["C", 0.0, 0.8333, 0.4463], ["C", 0.0, 0.3333, 0.4463], ["Si", 0.1667, 0.6667, 0.4075], ["Si", 0.3333, 0.0, 0.4075], ["Si", 0.1667, 0.1667, 0.4075], ["Si", 0.3333, 0.5, 0.4075], ["Si", 0.5, 0.8333, 0.4075], ["Si", 0.5, 0.3333, 0.4075], ["Si", 0.6667, 0.6667, 0.4075], ["Si", 0.8333, 0.0, 0.4075], ["Si", 0.6667, 0.1667, 0.4075], ["Si", 0.8333, 0.5, 0.4075], ["Si", 0.0, 0.8333, 0.4075], ["Si", 0.0, 0.3333, 0.4075], ["C", 1.0, 0.5, 0.3947], ["C", 0.1667, 0.8333, 0.3947], ["C", 0.0, 0.0, 0.3947], ["C", 0.1667, 0.3333, 0.3947], ["C", 0.3333, 0.6667, 0.3947], ["C", 0.3333, 0.1667, 0.3947], ["C", 0.5, 0.5, 0.3947], ["C", 0.6667, 0.8333, 0.3947], ["C", 0.5, 1.0, 0.3947], ["C", 0.6667, 0.3333, 0.3947], ["C", 0.8333, 0.6667, 0.3947], ["C", 0.8333, 0.1667, 0.3947], ["Si", 1.0, 0.5, 0.3558], ["Si", 0.1667, 0.8333, 0.3558], ["Si", 0.0, 0.0, 0.3558], ["Si", 0.1667, 0.3333, 0.3558], ["Si", 0.3333, 0.6667, 0.3558], ["Si", 0.3333, 0.1667, 0.3558], ["Si", 0.5, 0.5, 0.3558], ["Si", 0.6667, 0.8333, 0.3558], ["Si", 0.5, 1.0, 0.3558], ["Si", 0.6667, 0.3333, 0.3558], ["Si", 0.8333, 0.6667, 0.3558], ["Si", 0.8333, 0.1667, 0.3558], ["C", 0.1667, 0.6667, 0.3429], ["C", 0.3333, 0.0, 0.3429], ["C", 0.1667, 0.1667, 0.3429], ["C", 0.3333, 0.5, 0.3429], ["C", 0.5, 0.8333, 0.3429], ["C", 0.5, 0.3333, 0.3429], ["C", 0.6667, 0.6667, 0.3429], ["C", 0.8333, 0.0, 0.3429], ["C", 0.6667, 0.1667, 0.3429], ["C", 0.8333, 0.5, 0.3429], ["C", 0.0, 0.8333, 0.3429], ["C", 0.0, 0.3333, 0.3429], ["H", 0.1667, 0.6667, 0.3209], ["H", 0.3333, 0.0, 0.3209], ["H", 0.1667, 0.1667, 0.3209], ["H", 0.3333, 0.5, 0.3209], ["H", 0.5, 0.8333, 0.3209], ["H", 0.5, 0.3333, 0.3209], ["H", 0.6667, 0.6667, 0.3209], ["H", 0.8333, 0.0, 0.3209], ["H", 0.6667, 0.1667, 0.3209], ["H", 0.8333, 0.5, 0.3209], ["H", 0.0, 0.8333, 0.3209], ["H", 0.0, 0.3333, 0.3209], ["Si", 0.9977, 0.5009, 0.0022], ["Si", 0.1683, 0.835, 0.0082], ["Si", 0.008, 0.0035, 0.9987], ["Si", 0.1689, 0.3353, 0.0006], ["Si", 0.3328, 0.6639, 0.9989], ["Si", 0.3368, 0.1785, 0.9988], ["Si", 0.5056, 0.5039, 0.9996], ["Si", 0.6671, 0.8367, 0.9984], ["Si", 0.4988, 0.0005, 0.9971], ["Si", 0.6634, 0.3366, 0.9997], ["Si", 0.8344, 0.6674, 0.0], ["Si", 0.8351, 0.1692, 0.9989], ["C", 0.1666, 0.6668, 0.0135], ["C", 0.3346, 0.005, 0.0118], ["C", 0.1681, 0.1693, 0.0131], ["C", 0.3364, 0.5007, 0.0127], ["C", 0.4989, 0.8349, 0.0119], ["C", 0.5015, 0.3369, 0.0138], ["C", 0.6709, 0.6718, 0.0125], ["C", 0.8376, 0.0032, 0.0114], ["C", 0.6664, 0.1677, 0.0111], ["C", 0.8324, 0.5015, 0.0135], ["C", 0.9999, 0.8335, 0.0131], ["C", 0.0005, 0.3353, 0.0132], ["Si", 0.167, 0.666, 0.0528], ["Si", 0.3348, 0.0019, 0.052], ["Si", 0.167, 0.1676, 0.0516], ["Si", 0.3347, 0.5001, 0.0514], ["Si", 0.5004, 0.8338, 0.0508], ["Si", 0.4999, 0.3341, 0.0518], ["Si", 0.667, 0.6674, 0.0513], ["Si", 0.8341, 0.0009, 0.0509], ["Si", 0.6666, 0.1663, 0.0508], ["Si", 0.8322, 0.4997, 0.052], ["Si", 0.9988, 0.8333, 0.0525], ["Si", 0.9996, 0.3328, 0.0519], ["C", 0.1667, 0.5, 0.0645], ["C", 0.3333, 0.8333, 0.0645], ["C", 0.1667, 1.0, 0.0645], ["C", 0.3333, 0.3333, 0.0645], ["C", 0.5, 0.6667, 0.0645], ["C", 0.5, 0.1667, 0.0645], ["C", 0.6667, 0.5, 0.0645], ["C", 0.8333, 0.8333, 0.0645], ["C", 0.6667, 1.0, 0.0645], ["C", 0.8333, 0.3333, 0.0645], ["C", 0.0, 0.6667, 0.0645], ["C", 0.0, 0.1667, 0.0645], ["Si", 0.1667, 0.5, 0.1034], ["Si", 0.3333, 0.8333, 0.1034], ["Si", 0.1667, 1.0, 0.1034], ["Si", 0.3333, 0.3333, 0.1034], ["Si", 0.5, 0.6667, 0.1034], ["Si", 0.5, 0.1667, 0.1034], ["Si", 0.6667, 0.5, 0.1034], ["Si", 0.8333, 0.8333, 0.1034], ["Si", 0.6667, 1.0, 0.1034], ["Si", 0.8333, 0.3333, 0.1034], ["Si", 0.0, 0.6667, 0.1034], ["Si", 0.0, 0.1667, 0.1034], ["C", 0.1667, 0.6667, 0.1163], ["C", 0.3333, 0.0, 0.1163], ["C", 0.1667, 0.1667, 0.1163], ["C", 0.3333, 0.5, 0.1163], ["C", 0.5, 0.8333, 0.1163], ["C", 0.5, 0.3333, 0.1163], ["C", 0.6667, 0.6667, 0.1163], ["C", 0.8333, 0.0, 0.1163], ["C", 0.6667, 0.1667, 0.1163], ["C", 0.8333, 0.5, 0.1163], ["C", 0.0, 0.8333, 0.1163], ["C", 0.0, 0.3333, 0.1163], ["Si", 0.1667, 0.6667, 0.1551], ["Si", 0.3333, 0.0, 0.1551], ["Si", 0.1667, 0.1667, 0.1551], ["Si", 0.3333, 0.5, 0.1551], ["Si", 0.5, 0.8333, 0.1551], ["Si", 0.5, 0.3333, 0.1551], ["Si", 0.6667, 0.6667, 0.1551], ["Si", 0.8333, 0.0, 0.1551], ["Si", 0.6667, 0.1667, 0.1551], ["Si", 0.8333, 0.5, 0.1551], ["Si", 0.0, 0.8333, 0.1551], ["Si", 0.0, 0.3333, 0.1551], ["C", 1.0, 0.5, 0.1679], ["C", 0.1667, 0.8333, 0.1679], ["C", 0.0, 0.0, 0.1679], ["C", 0.1667, 0.3333, 0.1679], ["C", 0.3333, 0.6667, 0.1679], ["C", 0.3333, 0.1667, 0.1679], ["C", 0.5, 0.5, 0.1679], ["C", 0.6667, 0.8333, 0.1679], ["C", 0.5, 1.0, 0.1679], ["C", 0.6667, 0.3333, 0.1679], ["C", 0.8333, 0.6667, 0.1679], ["C", 0.8333, 0.1667, 0.1679], ["Si", 1.0, 0.5, 0.2068], ["Si", 0.1667, 0.8333, 0.2068], ["Si", 0.0, 0.0, 0.2068], ["Si", 0.1667, 0.3333, 0.2068], ["Si", 0.3333, 0.6667, 0.2068], ["Si", 0.3333, 0.1667, 0.2068], ["Si", 0.5, 0.5, 0.2068], ["Si", 0.6667, 0.8333, 0.2068], ["Si", 0.5, 1.0, 0.2068], ["Si", 0.6667, 0.3333, 0.2068], ["Si", 0.8333, 0.6667, 0.2068], ["Si", 0.8333, 0.1667, 0.2068], ["C", 0.1667, 0.6667, 0.2197], ["C", 0.3333, 0.0, 0.2197], ["C", 0.1667, 0.1667, 0.2197], ["C", 0.3333, 0.5, 0.2197], ["C", 0.5, 0.8333, 0.2197], ["C", 0.5, 0.3333, 0.2197], ["C", 0.6667, 0.6667, 0.2197], ["C", 0.8333, 0.0, 0.2197], ["C", 0.6667, 0.1667, 0.2197], ["C", 0.8333, 0.5, 0.2197], ["C", 0.0, 0.8333, 0.2197], ["C", 0.0, 0.3333, 0.2197], ["H", 0.1667, 0.6667, 0.2417], ["H", 0.3333, 0.0, 0.2417], ["H", 0.1667, 0.1667, 0.2417], ["H", 0.3333, 0.5, 0.2417], ["H", 0.5, 0.8333, 0.2417], ["H", 0.5, 0.3333, 0.2417], ["H", 0.6667, 0.6667, 0.2417], ["H", 0.8333, 0.0, 0.2417], ["H", 0.6667, 0.1667, 0.2417], ["H", 0.8333, 0.5, 0.2417], ["H", 0.0, 0.8333, 0.2417], ["H", 0.0, 0.3333, 0.2417], ["O", 0.8306, 0.1735, 0.596], ["O", 0.9588, 0.8028, 0.712], ["O", 0.4594, 0.1957, 0.6422], ["O", 0.0004, 0.5215, 0.5985], ["O", 0.9567, 0.9381, 0.8289], ["O", 0.0581, 0.5483, 0.7643], ["Sr", 0.9859, 0.3369, 0.6293], ["Sr", 0.4645, 0.8005, 0.9352], ["O", 0.0242, 0.6339, 0.6709], ["Sr", 0.7563, 0.4926, 0.6296], ["O", 0.8189, 0.8192, 0.7646], ["O", 0.8432, 0.6581, 0.9657], ["Al", 0.9269, 0.2844, 0.8875], ["O", 0.5297, 0.027, 0.6766], ["O", 0.1539, 0.3336, 0.9669], ["O", 0.0913, 0.9089, 0.6565], ["O", 0.0508, 0.3462, 0.86], ["Al", 0.6718, 0.5094, 0.9463], ["O", 0.926, 0.2262, 0.792], ["Sr", 0.0799, 0.1169, 0.8635], ["Sr", 0.1769, 0.615, 0.8871], ["O", 0.7795, 0.6734, 0.6656], ["O", 0.1829, 0.3471, 0.5997], ["Al", 0.0135, 0.3511, 0.9528], ["Sr", 0.7798, 0.5237, 0.8746], ["Sr", 0.0695, 0.4697, 0.8103], ["O", 0.3061, 0.6449, 0.967], ["Sr", 0.3801, 0.0671, 0.8699], ["O", 0.6493, 0.8294, 0.5986], ["O", 0.9058, 0.5509, 0.8303], ["Al", 0.6107, 0.2786, 0.7265], ["O", 0.7727, 0.2975, 0.8805], ["O", 0.7574, 0.2805, 0.6535], ["Sr", 0.2964, 0.7533, 0.7601], ["O", 0.2698, 0.3327, 0.7756], ["Sr", 0.2327, 0.9815, 0.94], ["O", 0.3278, 0.1601, 0.5937], ["O", 0.3286, 0.5954, 0.8028], ["O", 0.2982, 0.6487, 0.6589], ["Sr", 0.171, 0.7531, 0.6249], ["Sr", 0.746, 0.4949, 0.7899], ["Al", 0.6382, 0.7812, 0.7561], ["O", 0.3202, 0.6952, 0.5957], ["Sr", 0.6133, 0.56, 0.7067], ["O", 0.2518, 0.8153, 0.8569], ["Sr", 0.6744, 0.2113, 0.9299], ["O", 0.2798, 0.9087, 0.7928], ["Al", 0.5571, 0.6316, 0.8921], ["O", 0.0822, 0.437, 0.6994], ["O", 0.8504, 0.0958, 0.8934], ["O", 0.5264, 0.5102, 0.9665], ["O", 0.4735, 0.6169, 0.7485], ["O", 0.0185, 0.3714, 0.918], ["Al", 0.9601, 0.6077, 0.9438], ["Sr", 0.6959, 0.1231, 0.7671], ["O", 0.6451, 0.9612, 0.8479], ["Sr", 0.3894, 0.1711, 0.7888], ["Sr", 0.6674, 0.0294, 0.629], ["O", 0.4666, 0.1228, 0.7411], ["Al", 0.4838, 0.1773, 0.608], ["O", 0.5867, 0.8717, 0.779], ["Sr", 0.847, 0.8588, 0.6284], ["O", 0.2391, 0.1233, 0.9022], ["O", 0.8578, 0.6861, 0.5971], ["O", 0.3707, 0.5682, 0.8942], ["O", 0.614, 0.6068, 0.86], ["Al", 0.6626, 0.9704, 0.8836], ["O", 0.5357, 0.0022, 0.9011], ["Sr", 0.0819, 0.8073, 0.824], ["O", 0.6484, 0.3128, 0.5947], ["Sr", 0.4238, 0.8435, 0.8211], ["O", 0.6985, 0.839, 0.7204], ["O", 0.6614, 0.3562, 0.9667], ["O", 0.652, 0.8169, 0.9011], ["Sr", 0.8778, 0.1798, 0.6926], ["O", 0.809, 0.4965, 0.9248], ["Al", 0.9641, 0.7624, 0.6765], ["O", 0.4867, 0.0039, 0.964], ["O", 0.9153, 0.0959, 0.6497], ["O", 0.3415, 0.1944, 0.9663], ["O", 0.0196, 0.0044, 0.5958], ["O", 0.5289, 0.4928, 0.5969], ["Sr", 0.708, 0.7902, 0.8228], ["O", 0.9855, 0.0846, 0.7326], ["Sr", 0.0306, 0.0829, 0.7876], ["Sr", 0.8549, 0.9576, 0.9337], ["Sr", 0.4007, 0.5741, 0.6216], ["O", 0.6281, 0.2403, 0.8017], ["O", 0.6666, 0.8424, 0.9655], ["Sr", 0.7789, 0.2162, 0.833], ["O", 0.5496, 0.3007, 0.6937], ["Sr", 0.3809, 0.4419, 0.8399], ["O", 0.7697, 0.2655, 0.7256], ["O", 0.8533, 0.1897, 0.9645], ["O", 0.5882, 0.5212, 0.9153], ["O", 0.553, 0.5373, 0.8], ["O", 0.2974, 0.1889, 0.8369], ["Sr", 0.1717, 0.1406, 0.6318], ["O", 0.2586, 0.7549, 0.7096], ["O", 0.0275, 0.9892, 0.9663], ["O", 0.1116, 0.7292, 0.9268], ["O", 0.9949, 0.4964, 0.9678], ["Al", 0.5842, 0.2077, 0.6676], ["Sr", 0.3258, 0.3581, 0.9297], ["Sr", 0.2995, 0.0053, 0.7025], ["O", 0.681, 0.4552, 0.7405], ["Al", 0.8857, 0.8962, 0.7305], ["O", 0.4844, 0.0178, 0.5964], ["Sr", 0.4904, 0.8117, 0.6931], ["Al", 0.4056, 0.5155, 0.7803], ["Sr", 0.9321, 0.5389, 0.7247], ["Sr", 0.0924, 0.3462, 0.7459], ["Al", 0.1673, 0.6102, 0.6847]]}, "structure_after_r2scan": {"lattice_angstrom": [[9.228, 5.328, 0.0], [-9.228, 5.328, 0.0], [0.0, 0.0, 48.708]], "sites_fractional": [["Si", 0.9954, 0.4989, 0.5652], ["Si", 0.1644, 0.8336, 0.5539], ["Si", 0.0012, 0.0017, 0.5632], ["Si", 0.1683, 0.3351, 0.5655], ["Si", 0.3331, 0.6723, 0.5635], ["Si", 0.3276, 0.1676, 0.5603], ["Si", 0.5085, 0.4987, 0.5641], ["Si", 0.6644, 0.8312, 0.5646], ["Si", 0.4986, 0.0, 0.5622], ["Si", 0.663, 0.3286, 0.5612], ["Si", 0.8348, 0.6661, 0.5641], ["Si", 0.8322, 0.166, 0.5631], ["C", 0.1629, 0.6646, 0.5499], ["C", 0.3324, 0.0005, 0.5486], ["C", 0.1638, 0.1693, 0.5495], ["C", 0.3366, 0.5029, 0.5521], ["C", 0.4998, 0.8348, 0.5502], ["C", 0.4981, 0.3309, 0.5486], ["C", 0.6695, 0.6681, 0.5505], ["C", 0.8322, 0.9982, 0.5506], ["C", 0.6652, 0.164, 0.5489], ["C", 0.8312, 0.4981, 0.5505], ["C", 0.998, 0.8335, 0.5491], ["C", 0.0016, 0.3357, 0.5513], ["Si", 0.1655, 0.665, 0.5103], ["Si", 0.334, 0.0006, 0.5096], ["Si", 0.1656, 0.1682, 0.5111], ["Si", 0.3344, 0.5005, 0.5123], ["Si", 0.5011, 0.8337, 0.5114], ["Si", 0.4997, 0.3338, 0.5106], ["Si", 0.6671, 0.6668, 0.5117], ["Si", 0.8329, 0.9996, 0.5117], ["Si", 0.6668, 0.1657, 0.5108], ["Si", 0.8326, 0.4991, 0.5115], ["Si", 0.9985, 0.8332, 0.5101], ["Si", 0.0004, 0.3337, 0.512], ["C", 0.1667, 0.5, 0.4981], ["C", 0.3333, 0.8333, 0.4981], ["C", 0.1667, 1.0, 0.4981], ["C", 0.3333, 0.3333, 0.4981], ["C", 0.5, 0.6667, 0.4981], ["C", 0.5, 0.1667, 0.4981], ["C", 0.6667, 0.5, 0.4981], ["C", 0.8333, 0.8333, 0.4981], ["C", 0.6667, 1.0, 0.4981], ["C", 0.8333, 0.3333, 0.4981], ["C", 0.0, 0.6667, 0.4981], ["C", 0.0, 0.1667, 0.4981], ["Si", 0.1667, 0.5, 0.4592], ["Si", 0.3333, 0.8333, 0.4592], ["Si", 0.1667, 1.0, 0.4592], ["Si", 0.3333, 0.3333, 0.4592], ["Si", 0.5, 0.6667, 0.4592], ["Si", 0.5, 0.1667, 0.4592], ["Si", 0.6667, 0.5, 0.4592], ["Si", 0.8333, 0.8333, 0.4592], ["Si", 0.6667, 1.0, 0.4592], ["Si", 0.8333, 0.3333, 0.4592], ["Si", 0.0, 0.6667, 0.4592], ["Si", 0.0, 0.1667, 0.4592], ["C", 0.1667, 0.6667, 0.4463], ["C", 0.3333, 0.0, 0.4463], ["C", 0.1667, 0.1667, 0.4463], ["C", 0.3333, 0.5, 0.4463], ["C", 0.5, 0.8333, 0.4463], ["C", 0.5, 0.3333, 0.4463], ["C", 0.6667, 0.6667, 0.4463], ["C", 0.8333, 0.0, 0.4463], ["C", 0.6667, 0.1667, 0.4463], ["C", 0.8333, 0.5, 0.4463], ["C", 0.0, 0.8333, 0.4463], ["C", 0.0, 0.3333, 0.4463], ["Si", 0.1667, 0.6667, 0.4075], ["Si", 0.3333, 0.0, 0.4075], ["Si", 0.1667, 0.1667, 0.4075], ["Si", 0.3333, 0.5, 0.4075], ["Si", 0.5, 0.8333, 0.4075], ["Si", 0.5, 0.3333, 0.4075], ["Si", 0.6667, 0.6667, 0.4075], ["Si", 0.8333, 0.0, 0.4075], ["Si", 0.6667, 0.1667, 0.4075], ["Si", 0.8333, 0.5, 0.4075], ["Si", 0.0, 0.8333, 0.4075], ["Si", 0.0, 0.3333, 0.4075], ["C", 1.0, 0.5, 0.3947], ["C", 0.1667, 0.8333, 0.3947], ["C", 0.0, 0.0, 0.3947], ["C", 0.1667, 0.3333, 0.3947], ["C", 0.3333, 0.6667, 0.3947], ["C", 0.3333, 0.1667, 0.3947], ["C", 0.5, 0.5, 0.3947], ["C", 0.6667, 0.8333, 0.3947], ["C", 0.5, 1.0, 0.3947], ["C", 0.6667, 0.3333, 0.3947], ["C", 0.8333, 0.6667, 0.3947], ["C", 0.8333, 0.1667, 0.3947], ["Si", 1.0, 0.5, 0.3558], ["Si", 0.1667, 0.8333, 0.3558], ["Si", 0.0, 0.0, 0.3558], ["Si", 0.1667, 0.3333, 0.3558], ["Si", 0.3333, 0.6667, 0.3558], ["Si", 0.3333, 0.1667, 0.3558], ["Si", 0.5, 0.5, 0.3558], ["Si", 0.6667, 0.8333, 0.3558], ["Si", 0.5, 1.0, 0.3558], ["Si", 0.6667, 0.3333, 0.3558], ["Si", 0.8333, 0.6667, 0.3558], ["Si", 0.8333, 0.1667, 0.3558], ["C", 0.1667, 0.6667, 0.3429], ["C", 0.3333, 0.0, 0.3429], ["C", 0.1667, 0.1667, 0.3429], ["C", 0.3333, 0.5, 0.3429], ["C", 0.5, 0.8333, 0.3429], ["C", 0.5, 0.3333, 0.3429], ["C", 0.6667, 0.6667, 0.3429], ["C", 0.8333, 0.0, 0.3429], ["C", 0.6667, 0.1667, 0.3429], ["C", 0.8333, 0.5, 0.3429], ["C", 0.0, 0.8333, 0.3429], ["C", 0.0, 0.3333, 0.3429], ["H", 0.1667, 0.6667, 0.3209], ["H", 0.3333, 0.0, 0.3209], ["H", 0.1667, 0.1667, 0.3209], ["H", 0.3333, 0.5, 0.3209], ["H", 0.5, 0.8333, 0.3209], ["H", 0.5, 0.3333, 0.3209], ["H", 0.6667, 0.6667, 0.3209], ["H", 0.8333, 0.0, 0.3209], ["H", 0.6667, 0.1667, 0.3209], ["H", 0.8333, 0.5, 0.3209], ["H", 0.0, 0.8333, 0.3209], ["H", 0.0, 0.3333, 0.3209], ["Si", 0.997, 0.4977, 0.0018], ["Si", 0.167, 0.8325, 0.0084], ["Si", 0.0079, 0.0023, 0.9988], ["Si", 0.1686, 0.3334, 0.0007], ["Si", 0.3309, 0.6623, 0.9992], ["Si", 0.3361, 0.1753, 0.999], ["Si", 0.5048, 0.5014, 0.9991], ["Si", 0.6694, 0.835, 0.9984], ["Si", 0.4985, 0.9962, 0.9973], ["Si", 0.6622, 0.3317, 0.9998], ["Si", 0.8328, 0.6637, 0.9997], ["Si", 0.8341, 0.1665, 0.9995], ["C", 0.1649, 0.6643, 0.0137], ["C", 0.3343, 0.0021, 0.0119], ["C", 0.1683, 0.1679, 0.0132], ["C", 0.3362, 0.4993, 0.0126], ["C", 0.4997, 0.8319, 0.0118], ["C", 0.5011, 0.3349, 0.0136], ["C", 0.6701, 0.6689, 0.0123], ["C", 0.8376, 0.0014, 0.0117], ["C", 0.6651, 0.1645, 0.0115], ["C", 0.8317, 0.4985, 0.0131], ["C", 0.9984, 0.8308, 0.013], ["C", 0.0004, 0.3335, 0.0134], ["Si", 0.1664, 0.6657, 0.0528], ["Si", 0.3344, 0.0013, 0.052], ["Si", 0.167, 0.1675, 0.0515], ["Si", 0.3349, 0.4998, 0.0513], ["Si", 0.5006, 0.8332, 0.0507], ["Si", 0.4997, 0.3339, 0.0516], ["Si", 0.6669, 0.6667, 0.0512], ["Si", 0.8342, 0.0007, 0.0509], ["Si", 0.6663, 0.1657, 0.0509], ["Si", 0.832, 0.4992, 0.0518], ["Si", 0.9985, 0.8327, 0.0525], ["Si", 0.9995, 0.3326, 0.0519], ["C", 0.1667, 0.5, 0.0645], ["C", 0.3333, 0.8333, 0.0645], ["C", 0.1667, 1.0, 0.0645], ["C", 0.3333, 0.3333, 0.0645], ["C", 0.5, 0.6667, 0.0645], ["C", 0.5, 0.1667, 0.0645], ["C", 0.6667, 0.5, 0.0645], ["C", 0.8333, 0.8333, 0.0645], ["C", 0.6667, 1.0, 0.0645], ["C", 0.8333, 0.3333, 0.0645], ["C", 0.0, 0.6667, 0.0645], ["C", 0.0, 0.1667, 0.0645], ["Si", 0.1667, 0.5, 0.1034], ["Si", 0.3333, 0.8333, 0.1034], ["Si", 0.1667, 1.0, 0.1034], ["Si", 0.3333, 0.3333, 0.1034], ["Si", 0.5, 0.6667, 0.1034], ["Si", 0.5, 0.1667, 0.1034], ["Si", 0.6667, 0.5, 0.1034], ["Si", 0.8333, 0.8333, 0.1034], ["Si", 0.6667, 1.0, 0.1034], ["Si", 0.8333, 0.3333, 0.1034], ["Si", 0.0, 0.6667, 0.1034], ["Si", 0.0, 0.1667, 0.1034], ["C", 0.1667, 0.6667, 0.1163], ["C", 0.3333, 0.0, 0.1163], ["C", 0.1667, 0.1667, 0.1163], ["C", 0.3333, 0.5, 0.1163], ["C", 0.5, 0.8333, 0.1163], ["C", 0.5, 0.3333, 0.1163], ["C", 0.6667, 0.6667, 0.1163], ["C", 0.8333, 0.0, 0.1163], ["C", 0.6667, 0.1667, 0.1163], ["C", 0.8333, 0.5, 0.1163], ["C", 0.0, 0.8333, 0.1163], ["C", 0.0, 0.3333, 0.1163], ["Si", 0.1667, 0.6667, 0.1551], ["Si", 0.3333, 0.0, 0.1551], ["Si", 0.1667, 0.1667, 0.1551], ["Si", 0.3333, 0.5, 0.1551], ["Si", 0.5, 0.8333, 0.1551], ["Si", 0.5, 0.3333, 0.1551], ["Si", 0.6667, 0.6667, 0.1551], ["Si", 0.8333, 0.0, 0.1551], ["Si", 0.6667, 0.1667, 0.1551], ["Si", 0.8333, 0.5, 0.1551], ["Si", 0.0, 0.8333, 0.1551], ["Si", 0.0, 0.3333, 0.1551], ["C", 1.0, 0.5, 0.1679], ["C", 0.1667, 0.8333, 0.1679], ["C", 0.0, 0.0, 0.1679], ["C", 0.1667, 0.3333, 0.1679], ["C", 0.3333, 0.6667, 0.1679], ["C", 0.3333, 0.1667, 0.1679], ["C", 0.5, 0.5, 0.1679], ["C", 0.6667, 0.8333, 0.1679], ["C", 0.5, 1.0, 0.1679], ["C", 0.6667, 0.3333, 0.1679], ["C", 0.8333, 0.6667, 0.1679], ["C", 0.8333, 0.1667, 0.1679], ["Si", 1.0, 0.5, 0.2068], ["Si", 0.1667, 0.8333, 0.2068], ["Si", 0.0, 0.0, 0.2068], ["Si", 0.1667, 0.3333, 0.2068], ["Si", 0.3333, 0.6667, 0.2068], ["Si", 0.3333, 0.1667, 0.2068], ["Si", 0.5, 0.5, 0.2068], ["Si", 0.6667, 0.8333, 0.2068], ["Si", 0.5, 1.0, 0.2068], ["Si", 0.6667, 0.3333, 0.2068], ["Si", 0.8333, 0.6667, 0.2068], ["Si", 0.8333, 0.1667, 0.2068], ["C", 0.1667, 0.6667, 0.2197], ["C", 0.3333, 0.0, 0.2197], ["C", 0.1667, 0.1667, 0.2197], ["C", 0.3333, 0.5, 0.2197], ["C", 0.5, 0.8333, 0.2197], ["C", 0.5, 0.3333, 0.2197], ["C", 0.6667, 0.6667, 0.2197], ["C", 0.8333, 0.0, 0.2197], ["C", 0.6667, 0.1667, 0.2197], ["C", 0.8333, 0.5, 0.2197], ["C", 0.0, 0.8333, 0.2197], ["C", 0.0, 0.3333, 0.2197], ["H", 0.1667, 0.6667, 0.2417], ["H", 0.3333, 0.0, 0.2417], ["H", 0.1667, 0.1667, 0.2417], ["H", 0.3333, 0.5, 0.2417], ["H", 0.5, 0.8333, 0.2417], ["H", 0.5, 0.3333, 0.2417], ["H", 0.6667, 0.6667, 0.2417], ["H", 0.8333, 0.0, 0.2417], ["H", 0.6667, 0.1667, 0.2417], ["H", 0.8333, 0.5, 0.2417], ["H", 0.0, 0.8333, 0.2417], ["H", 0.0, 0.3333, 0.2417], ["O", 0.8245, 0.1671, 0.5958], ["O", 0.951, 0.7736, 0.7125], ["O", 0.4538, 0.1882, 0.6422], ["O", 0.9986, 0.5118, 0.5987], ["O", 0.9398, 0.8937, 0.8288], ["O", 0.0387, 0.5069, 0.7659], ["Sr", 0.9787, 0.3206, 0.6292], ["Sr", 0.4719, 0.7767, 0.9364], ["O", 0.0154, 0.606, 0.6715], ["Sr", 0.7587, 0.4791, 0.6293], ["O", 0.8021, 0.7764, 0.7645], ["O", 0.8396, 0.6518, 0.965], ["Al", 0.9236, 0.2466, 0.8882], ["O", 0.5068, 0.9953, 0.6743], ["O", 0.1533, 0.3309, 0.9672], ["O", 0.0802, 0.8812, 0.6567], ["O", 0.0443, 0.2993, 0.8601], ["Al", 0.6575, 0.4835, 0.9457], ["O", 0.9134, 0.1855, 0.7924], ["Sr", 0.0662, 0.0685, 0.8641], ["Sr", 0.1657, 0.5895, 0.89], ["O", 0.769, 0.6479, 0.666], ["O", 0.1759, 0.3355, 0.5994], ["Al", 0.009, 0.3402, 0.9531], ["Sr", 0.757, 0.4749, 0.8741], ["Sr", 0.0557, 0.429, 0.812], ["O", 0.2982, 0.6455, 0.9674], ["Sr", 0.3695, 0.026, 0.872], ["O", 0.6523, 0.8255, 0.5981], ["O", 0.8918, 0.5103, 0.831], ["Al", 0.5971, 0.2388, 0.7275], ["O", 0.7697, 0.2601, 0.881], ["O", 0.7439, 0.257, 0.6544], ["Sr", 0.282, 0.707, 0.7609], ["O", 0.2506, 0.2815, 0.776], ["Sr", 0.2384, 0.9639, 0.9427], ["O", 0.3257, 0.1559, 0.5936], ["O", 0.3136, 0.5475, 0.8028], ["O", 0.2868, 0.6159, 0.66], ["Sr", 0.1679, 0.7339, 0.6265], ["Sr", 0.7325, 0.4441, 0.7905], ["Al", 0.6194, 0.7325, 0.7564], ["O", 0.3209, 0.6896, 0.5962], ["Sr", 0.5928, 0.5167, 0.7074], ["O", 0.2414, 0.7778, 0.8572], ["Sr", 0.6703, 0.1841, 0.931], ["O", 0.2662, 0.8628, 0.7935], ["Al", 0.5399, 0.5904, 0.8925], ["O", 0.0712, 0.4064, 0.7008], ["O", 0.8478, 0.0569, 0.8942], ["O", 0.5247, 0.5058, 0.9659], ["O", 0.4583, 0.565, 0.7493], ["O", 0.0127, 0.3459, 0.918], ["Al", 0.9507, 0.5964, 0.9438], ["Sr", 0.6814, 0.0757, 0.7672], ["O", 0.6356, 0.9156, 0.8488], ["Sr", 0.3774, 0.1261, 0.7904], ["Sr", 0.6613, 0.0139, 0.628], ["O", 0.4557, 0.0808, 0.7423], ["Al", 0.48, 0.1704, 0.608], ["O", 0.5679, 0.823, 0.7793], ["Sr", 0.8422, 0.8402, 0.6282], ["O", 0.2273, 0.0878, 0.9032], ["O", 0.8576, 0.6762, 0.5969], ["O", 0.3591, 0.5431, 0.8969], ["O", 0.5893, 0.5602, 0.8601], ["Al", 0.6599, 0.9314, 0.8844], ["O", 0.536, 0.9686, 0.9017], ["Sr", 0.0687, 0.7656, 0.8246], ["O", 0.6435, 0.306, 0.5945], ["Sr", 0.4113, 0.7997, 0.8221], ["O", 0.6767, 0.7913, 0.7207], ["O", 0.6581, 0.3427, 0.9666], ["O", 0.649, 0.7754, 0.9011], ["Sr", 0.8715, 0.1548, 0.6927], ["O", 0.8027, 0.4841, 0.9242], ["Al", 0.9531, 0.734, 0.6769], ["O", 0.4852, 0.9929, 0.9642], ["O", 0.9131, 0.0807, 0.6493], ["O", 0.3416, 0.1863, 0.9664], ["O", 0.0139, 0.9941, 0.5958], ["O", 0.5299, 0.4904, 0.5966], ["Sr", 0.6903, 0.7401, 0.8231], ["O", 0.9588, 0.0452, 0.7331], ["Sr", 0.0119, 0.0353, 0.7873], ["Sr", 0.8581, 0.9003, 0.9324], ["Sr", 0.3864, 0.5503, 0.6209], ["O", 0.6162, 0.1895, 0.8026], ["O", 0.6762, 0.8409, 0.9654], ["Sr", 0.7682, 0.1669, 0.8339], ["O", 0.5268, 0.2581, 0.6956], ["Sr", 0.3585, 0.392, 0.8405], ["O", 0.7568, 0.2273, 0.7263], ["O", 0.8495, 0.1867, 0.9655], ["O", 0.5636, 0.4702, 0.9145], ["O", 0.5334, 0.4796, 0.8007], ["O", 0.2868, 0.1409, 0.8382], ["Sr", 0.1647, 0.1223, 0.632], ["O", 0.248, 0.7219, 0.7106], ["O", 0.0306, 0.9889, 0.9665], ["O", 0.0984, 0.7188, 0.926], ["O", 0.9916, 0.4888, 0.9672], ["Al", 0.568, 0.1806, 0.6676], ["Sr", 0.3055, 0.3246, 0.9296], ["Sr", 0.2849, 0.9707, 0.7038], ["O", 0.6678, 0.4158, 0.7411], ["Al", 0.8661, 0.8567, 0.7305], ["O", 0.482, 0.0127, 0.5961], ["Sr", 0.4797, 0.7861, 0.6926], ["Al", 0.3891, 0.4634, 0.7808], ["Sr", 0.919, 0.5056, 0.7257], ["Sr", 0.0707, 0.3052, 0.7481], ["Al", 0.1561, 0.5787, 0.6858]]}, "definitions": "The barrier for holes is the channel's valence edge less the insulator's, and that for electrons is the insulator's conduction edge less the channel's. By our own rule, the glass's valence edge passes over one filled level for every 20 anions, which in oxides usually puts it 0.2 to 0.7 eV under the highest, and with nitrogen can put it further. Its conduction edge passes over up to as many empty levels that are spread over fewer than ten atoms.", "run_times": ["r²SCAN and HSE06 on the channel's crystal (8 atoms): 8 s on 16 vCPUs (Intel Xeon).", "melt, quench and vibrations of the glass with PET-MAD, 6 runs (114 atoms): 2,126 to 2,203 s each on 4 vCPUs (AMD EPYC).", "r²SCAN relaxation of the glass in the DFT code, 6 runs (114 atoms): 162 to 556 s each on 16 vCPUs (AMD EPYC, Intel Xeon).", "levels of the glass in the DFT code, once with HSE06 and twice with dielectric-dependent PBE0, 6 runs (114 atoms): 250 to 429 s each on 16 vCPUs (AMD EPYC).", "melt and quench of the insulator on the channel with PET-MAD, 10 runs (281 atoms): 863 to 1,657 s each on 16 vCPUs (AMD EPYC, Intel Xeon).", "r²SCAN relaxation of the stack in the DFT code, 10 runs (377 atoms): 230 to 572 s each on 16 vCPUs (AMD EPYC, Intel Xeon)."]}